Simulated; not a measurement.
{"reaction": "[Ce(H₂O)₈]³⁺ + CH₄N₂O ⇌ [Ce(CH₄N₂O)(H₂O)₇]³⁺ + H₂O", "what": "Binding of CH₄N₂O, to give Ce(III) with 1 × urea, at a net charge of +3", "ligand": {"name": "urea", "as_a_neutral_molecule": "CH₄N₂O", "SMILES_without_its_movable_protons,_and_with_its_donors_numbered": "[NH2:2]C([NH2:3])=[O:1]"}, "about": "An equilibrium in water at 25 °C and infinite dilution, of the sort that decides what wet etches, cleans and polishes dissolve and keep in solution. A complex here has one central atom, and is given in its lowest form found, with whatever number of bound waters that has. Ions and ligands are crossed to fill series, so many of these species would really precipitate, polymerise or react further, or form too slowly to be seen, and none of that is considered.", "series": ["Binding of CH₄N₂O, to give M(III) with 1 × urea, at a net charge of +3", "Binding of L, with a charge of 0, to give Ce(III) with 1 × L, at a net charge of +3", "Binding of CH₄N₂O, to give Ce(III) with n × urea, at a net charge of +3"], "method": {"solvent": "There are two models of the water, both inside a continuum. The fuller one gives each solute 12 explicit outer waters, beyond any that are bound to its centre. The other has no outer waters. The continuum has no hydrogen bonds, and hydrates small or highly charged ions too weakly, so without outer waters a reaction that neutralises charge is often too favourable by many powers of ten.", "structures": "The learned potential OrbMol-v2, with a cheap continuum and corrections from DFT, searched the number of bound waters, the donors, the protons' places, the shape and the conformation. The lowest forms were then relaxed in B3LYP-D4 by PySCF, in C-PCM water with SMD's radii, with def2-SVP on H to F, def2-TZVP on heavier atoms (less the main groups' f functions), and diffuse functions on N, chalcogens and halogens. They were ranked by their free energy in ωB97M-V, the main method, less 8 kJ/mol for each bound water, which is our estimate of its gain from outer waters. The lowest was given outer waters, as were any close second and any likely form with one or two more bound waters, which may last only among outer ones. The lowest of those was then taken, by that method and the potential's vibrations, or by DFT's own where those were in doubt. It's used in every method. The model with no outer waters uses the form from which that cluster was begun, which needn't be its own lowest. Except under its clusters, a species is described below as it is with no outer waters.", "outer_waters": "The learned potential searched about 250 arrangements of the outer waters on that form, and B3LYP-D4 relaxed the whole of the likeliest cluster in which the solute keeps its protons and ligands. Its vibrations are from one-sided differences of DFT's forces, less the potential's estimate of their anharmonic error. A solute X has the chemical potential of X(H₂O)₁₂, less that of (H₂O)₁₂ at a twelfth of the liquid's concentration. One minimum so stands for the liquid's many arrangements. Bound waters may come off as it relaxes, which leaves more than 12 outer ones, and those further ones are subtracted at water's own chemical potential. The solute's conformation isn't searched again among the waters, so it may keep an inner hydrogen bond that they would really open. A free ligand, or an ion with only water's ligands, usually has the mean of two or three independent searches. Any CCSD(T) value with outer waters is ωB97M-V's, plus what CCSD(T) changes in the reaction without them, in which each proton is for this counted as H₃O⁺ less H₂O. There is none if a species has another form among the waters.", "free_energies": "All methods share the terms for nuclear motion: a rigid rotor with B3LYP-D4's unscaled harmonic vibrations, from differences of its forces, with Grimme's free-rotor entropy for modes under about 100 cm⁻¹. Small imaginary wavenumbers, which waters' nearly free turns often give, count as real. The terms include the spin's multiplicity and the symmetry number, which for a complex and its clusters is that of its donors on the nearest ideal polyhedron, halved if it's chiral and its ligand isn't. A linear complex has the whole molecule's, if that is larger. Other forms, conformers and orbital degeneracy aren't counted. Solutes are at 1 mol/L, and water is the pure liquid.", "stand_ins": "So it searched again, with a closed-shell element standing in for the centre, for the forms and outer waters of [Ce(H₂O)₈]³⁺, and for the forms and outer waters of [Ce(CH₄N₂O)(H₂O)₇]³⁺. DFT relaxed both results with the real element, and the second was taken if it was clearly lower or a new form.", "energies": "Final energies are single points by PySCF, in the def2-TZVPD basis with density fitting, in SMD's continuum of water at 25 °C, with SMD18's radii for Br and I and at least 2 Å for each metal. Elements past Kr have def2's scalar-relativistic core potentials, and there is no other relativity, no spin–orbit coupling and no counterpoise correction. The second continuum is C-PCM, with 1.2 times the van der Waals radii (1.32 Å for H, and at least 2.4 Å for metals) and no surface tensions. The values in a vacuum are on the same structures. There most ions with two or more negative charges don't bind their last electrons, which only the basis holds in. Ce has def2-TZVP, with no diffuse functions. Open shells are unrestricted. Several fillings of the centre's open shell were tried where its levels lie close. ", "water": "With outer waters, a water molecule's chemical potential is the step from (H₂O)₁₂ to (H₂O)₁₃, by the means of about 16 searches of each. Without them, it's that of one molecule in the continuum, at 55.34 mol/L.", "properties": "Charges, spins and Wiberg's bond orders are of ωB97M-V's orbitals in SMD, in intrinsic atomic orbitals that are built on the free atoms' Hartree–Fock orbitals. The frontier levels are that calculation's too, where the lowest empty one is often a diffuse state, and the dipole is about the centre of mass.", "tests": "Of 464 species that were searched again with twice the starts, 13 came out over 14 kJ/mol lower with outer waters, which is 2.5 powers of ten in a constant, and 13 as much higher. The largest fall was 25 kJ/mol. Of 925 searches of outer waters on ions that had several, 1 ended over 25 kJ/mol above their middle one, or the lower of two. Such a stray is left out, but wouldn't be noticed in a complex with a ligand, which nearly always has only one. In 189 reactions with no outer waters, ωB97M-V/def2-QZVPPD was 2.9 kJ/mol from the main method on average (4.2% of their free energies' mean size). In 189 reactions with no outer waters, ωB97M-V by Psi4 was 0.9 kJ/mol from the main method on average (1.3% of their free energies' mean size).", "runs": "The runs below include those on rival forms, whose warnings needn't apply to the forms that are used."}, "results": [{"model": "with 12 outer waters", "equation": "[Ce(H₂O)₈]³⁺ + CH₄N₂O ⇌ [Ce(CH₄N₂O)(H₂O)₇]³⁺ + H₂O", "known_error": "Against 553 binding constants that were measured, or follow from measured constants, ωB97M-V's values with 12 outer waters were 2.5 powers of ten off on average (50% of their mean size), with a mean error of +1.8. The other methods' average misses were: PBE0-D3(BJ) 3.3, r²SCAN-D4 2.9, CCSD(T) 2.5 (on 131). Between like-charged cases that differ only in the ion or the ligand, the 2741 changes were off by 67% of their measured mean size, and 92% of the 1754 of a power of ten or more had the right sign. Within one oxidation state, the 2708 changes were off by 67% of their measured mean size, and 92% of the 1736 of a power of ten or more had the right sign. The check of ωB97M-V, whose marks were 2 powers of ten, 50% and 85%, was missed. For the 270 with a ligand that we class, like this one, as binding by one donor, the mean error was +0.3, with a standard deviation of 1.9. For the 12 with this ion, the mean error was +1.8, with a standard deviation of 2.0. Too few have this case's charges or this ligand to give an error for those.", "scatter": "Independent searches of one solute's outer waters scatter by about 6 kJ/mol, which here is a standard deviation of about 1.4 in the value.", "log₁₀ K of binding": {"ωB97M-V": 1.9, "PBE0-D3(BJ)": 2.0, "r²SCAN-D4": 2.2}, "agreement": "The 3 methods agree in sign, and span 0.3, or 16% of ωB97M-V's value. They share the structures and the model of the water, whose errors aren't in that spread."}, {"model": "with no outer waters", "equation": "[Ce(H₂O)₈]³⁺ + CH₄N₂O ⇌ [Ce(CH₄N₂O)(H₂O)₇]³⁺ + H₂O", "known_error": "Against 553 binding constants that were measured, or follow from measured constants, ωB97M-V's values with no outer waters were 9.3 powers of ten off on average (185% of their mean size), with a mean error of +9.3. The other methods' average misses were: PBE0-D3(BJ) 10.0, r²SCAN-D4 10.1, LC-ωPBE-D3(BJ) 10.4, CCSD(T) 9.1 (on 188). Between like-charged cases that differ only in the ion or the ligand, the 2741 changes were off by 121% of their measured mean size, and 93% of the 1754 of a power of ten or more had the right sign. Within one oxidation state, the 2708 changes were off by 120% of their measured mean size, and 93% of the 1736 of a power of ten or more had the right sign. The check of ωB97M-V, whose marks were 2 powers of ten, 50% and 85%, was missed. For the 270 with a ligand that we class, like this one, as binding by one donor, the mean error was +6.9, with a standard deviation of 5.1. For the 12 with this ion, the mean error was +8.8, with a standard deviation of 4.4. Too few have this case's charges or this ligand to give an error for those.", "log₁₀ K of binding": {"ωB97M-V": 0.8, "PBE0-D3(BJ)": 1.0, "r²SCAN-D4": 0.9, "LC-ωPBE-D3(BJ)": 0.9}, "agreement": "The 4 methods agree in sign, and span 0.2. They share the structures and the model of the water, whose errors aren't in that spread.", "in_another_continuum": {"ωB97M-V in C-PCM": 2.9}}], "free_energy's_parts_kJ_per_mol": {"ωB97M-V energy in a vacuum": -170.7, "ωB97M-V SMD solvation": 141.2, "B3LYP-D4 nuclear motion, with spin and symmetry": 24.8, "total with no outer waters": -4.6, "ωB97M-V change to the model with outer waters": -6.3, "total with 12 outer waters": -10.9}, "species": [{"species": "[Ce(H₂O)₈]³⁺", "spin": "doublet", "spins_tried": ["doublet"], "ωB97M-V_⟨S²⟩": 0.75, "coordination_number": 8, "shape": "square antiprismatic", "bonds_to_the_centre": [{"donor": "H₂O", "B3LYP-D4_lengths_Å": [2.553, 2.557, 2.558, 2.562, 2.57, 2.571, 2.587, 2.587], "ωB97M-V_bond_orders": [0.32, 0.32, 0.32, 0.32, 0.31, 0.31, 0.3, 0.3]}], "ωB97M-V_charges_e": {"Ce": 1.59, "H₂O, on average": 0.18}, "ωB97M-V_spin_on_the_centre": 1.0, "most_positive_proton": {"on": "O", "ωB97M-V_charge_e": 0.432, "B3LYP-D4_bond_length_Å": 0.971}, "ωB97M-V_levels_eV": {"highest filled": -9.406, "lowest empty": 0.148}, "ωB97M-V_dipole_D": 0.64, "ωB97M-V_SMD_solvation_energy_kJ_per_mol": -1853.2, "B3LYP-D4_zero_point_energy_kJ_per_mol": 493.0, "symmetry_number": 8, "searched": {"relaxations by the learned potential": 528, "constitutions ranked by DFT": 22, "forms that DFT began to relax": 13}, "other_forms": [{"form": "[Ce(H₂O)₉]³⁺", "spin": "doublet", "shape": "tricapped trigonal prismatic", "donors": {"H₂O": 9}, "free_energy_above_it_with_no_outer_waters_kJ_per_mol": {"ωB97M-V": -2.5, "PBE0-D3(BJ)": 3.0, "r²SCAN-D4": -5.6, "LC-ωPBE-D3(BJ)": 4.5}}, {"form": "[Ce(H₂O)₇]³⁺", "spin": "doublet", "shape": "capped octahedral", "donors": {"H₂O": 7}, "free_energy_above_it_with_no_outer_waters_kJ_per_mol": {"ωB97M-V": 10.2, "PBE0-D3(BJ)": 6.1, "r²SCAN-D4": 14.4, "LC-ωPBE-D3(BJ)": 4.2}}], "forms_compared_with_outer_waters": {"about": "Each is from its own search, and as DFT left it. ", "forms": [{"form": "[Ce(H₂O)₈]³⁺", "spin": "doublet", "shape": "square antiprismatic", "donors": {"H₂O": 8}}, {"form": "[Ce(H₂O)₉]³⁺", "spin": "doublet", "shape": "capped square antiprismatic", "donors": {"H₂O": 9}}]}, "its_clusters_with_outer_waters": [{"hydrogen_bonds_given_to_the_outer_waters": 15, "hydrogen_bonds_taken_from_them": 6, "ωB97M-V_charge_on_them_e": 0.63, "B3LYP-D4_bonds_to_the_centre_Å": {"H₂O": [2.527, 2.54, 2.597, 2.598, 2.6, 2.601, 2.615, 2.618]}, "ωB97M-V_chemical_potential_less_that_with_no_outer_waters_kJ_per_mol": -4.1}, {"hydrogen_bonds_given_to_the_outer_waters": 15, "hydrogen_bonds_taken_from_them": 2, "ωB97M-V_charge_on_them_e": 0.85, "B3LYP-D4_bonds_to_the_centre_Å": {"H₂O": [2.527, 2.531, 2.538, 2.554, 2.568, 2.568, 2.625, 2.665]}, "ωB97M-V_chemical_potential_less_that_with_no_outer_waters_kJ_per_mol": -20.2}]}, {"species": "CH₄N₂O", "spin": "singlet", "most_positive_proton": {"on": "N", "ωB97M-V_charge_e": 0.345, "B3LYP-D4_bond_length_Å": 1.014}, "ωB97M-V_most_negative_donor's_charge_e": -0.74, "ωB97M-V_levels_eV": {"highest filled": -10.119, "lowest empty": 1.067}, "ωB97M-V_dipole_D": 6.55, "ωB97M-V_SMD_solvation_energy_kJ_per_mol": -63.9, "B3LYP-D4_zero_point_energy_kJ_per_mol": 162.2, "symmetry_number": 2, "searched": {"relaxations by the learned potential": 132, "constitutions ranked by DFT": 1, "forms that DFT began to relax": 2}, "its_clusters_with_outer_waters": [{"hydrogen_bonds_given_to_the_outer_waters": 4, "hydrogen_bonds_taken_from_them": 3, "ωB97M-V_charge_on_them_e": -0.08, "ωB97M-V_chemical_potential_less_that_with_no_outer_waters_kJ_per_mol": 9.9}, {"hydrogen_bonds_given_to_the_outer_waters": 2, "hydrogen_bonds_taken_from_them": 3, "ωB97M-V_charge_on_them_e": -0.14, "ωB97M-V_chemical_potential_less_that_with_no_outer_waters_kJ_per_mol": 6.2}, {"hydrogen_bonds_given_to_the_outer_waters": 1, "hydrogen_bonds_taken_from_them": 3, "ωB97M-V_charge_on_them_e": -0.14, "ωB97M-V_chemical_potential_less_that_with_no_outer_waters_kJ_per_mol": 19.6}]}, {"species": "[Ce(CH₄N₂O)(H₂O)₇]³⁺", "spin": "doublet", "spins_tried": ["doublet"], "ωB97M-V_⟨S²⟩": 0.75, "coordination_number": 8, "shape": "dodecahedral", "bonds_to_the_centre": [{"donor": "carbonyl O of CH₄N₂O", "B3LYP-D4_lengths_Å": [2.419], "ωB97M-V_bond_orders": [0.46]}, {"donor": "H₂O", "B3LYP-D4_lengths_Å": [2.572, 2.573, 2.573, 2.581, 2.582, 2.586, 2.607], "ωB97M-V_bond_orders": [0.31, 0.31, 0.3, 0.31, 0.3, 0.3, 0.28]}], "ωB97M-V_charges_e": {"Ce": 1.54, "CH₄N₂O": 0.25, "H₂O, on average": 0.17}, "ωB97M-V_spin_on_the_centre": 1.01, "most_positive_proton": {"on": "O", "ωB97M-V_charge_e": 0.433, "B3LYP-D4_bond_length_Å": 0.971}, "ωB97M-V_levels_eV": {"highest filled": -9.263, "lowest empty": 0.178}, "ωB97M-V_dipole_D": 12.24, "ωB97M-V_SMD_solvation_energy_kJ_per_mol": -1745.1, "B3LYP-D4_zero_point_energy_kJ_per_mol": 602.2, "symmetry_number": 1, "searched": {"relaxations by the learned potential": 656, "constitutions ranked by DFT": 116, "forms that DFT began to relax": 23}, "other_forms": [{"form": "[Ce(CH₄N₂O)(H₂O)₈]³⁺", "spin": "doublet", "shape": "capped square antiprismatic", "donors": {"carbonyl O of CH₄N₂O": 1, "H₂O": 8}, "free_energy_above_it_with_no_outer_waters_kJ_per_mol": {"ωB97M-V": -1.8, "PBE0-D3(BJ)": 3.8, "r²SCAN-D4": -2.1, "LC-ωPBE-D3(BJ)": 5.2}}, {"form": "[Ce(CH₄N₂O)(H₂O)₆]³⁺", "spin": "doublet", "shape": "capped trigonal prismatic", "donors": {"carbonyl O of CH₄N₂O": 1, "H₂O": 6}, "free_energy_above_it_with_no_outer_waters_kJ_per_mol": {"ωB97M-V": 9.9, "PBE0-D3(BJ)": 4.6, "r²SCAN-D4": 12.9, "LC-ωPBE-D3(BJ)": 4.1}}], "B3LYP-D4_harmonic_wavenumbers_cm⁻¹": "43 47 52 60 65 76 83 92 93 96 103 105 111 115 116 121 129 131 142 145 158 159 179 182 209 215 223 226 231 238 247 249 265 271 274 286 291 303 307 329 378 386 402 406 410 413 437 467 537 600 662 782 1037 1060 1142 1489 1557 1560 1563 1563 1564 1567 1568 1571 1609 1631 3487 3568 3656 3698 3749 3755 3756 3757 3757 3758 3758 3832 3834 3835 3836 3836 3837 3837", "B3LYP-D4_atoms_Å": "Ce 0.000 0.000 0.000; N 2.087 2.937 -1.247; C 2.526 2.385 -0.102; N 3.647 2.870 0.464; O 1.902 1.427 0.444; H 2.580 3.703 -1.694; H 1.241 2.563 -1.677; H 4.170 3.635 0.051; H 3.981 2.454 1.327; O -0.428 1.426 -2.099; O 0.119 -0.098 2.582; O -1.008 2.228 0.799; O -1.005 -1.605 -1.791; O 1.885 -0.724 -1.609; O -2.383 -0.618 0.745; O 0.715 -2.369 0.732; H 2.454 -0.007 -1.932; H -1.227 1.976 -2.127; H -3.077 -0.662 0.068; H -1.517 -2.355 -1.448; H -0.290 -0.867 3.011; H 0.118 -2.838 1.339; H -1.938 2.413 0.590; H 1.585 -1.194 -2.404; H -1.584 -1.179 -2.444; H 0.884 -2.991 0.006; H -0.519 3.024 0.535; H -2.772 -0.125 1.486; H -0.365 1.005 -2.971; H -0.260 0.676 3.027", "forms_compared_with_outer_waters": {"about": "Each is from its own search, and as DFT left it. Their free energies are by ωB97M-V and the learned potential's vibrations, and are unsure by about 10 kJ/mol. ", "forms": [{"form": "[Ce(CH₄N₂O)(H₂O)₇]³⁺", "spin": "doublet", "shape": "square antiprismatic", "donors": {"carbonyl O of CH₄N₂O": 1, "H₂O": 7}, "free_energy_kJ_per_mol": 0}, {"form": "[Ce(CH₄N₂O)(H₂O)₈]³⁺", "spin": "doublet", "shape": "tricapped trigonal prismatic", "donors": {"carbonyl O of CH₄N₂O": 1, "H₂O": 8}, "free_energy_kJ_per_mol": 20}]}, "its_clusters_with_outer_waters": [{"hydrogen_bonds_given_to_the_outer_waters": 12, "hydrogen_bonds_taken_from_them": 3, "ωB97M-V_charge_on_them_e": 0.64, "B3LYP-D4_bonds_to_the_centre_Å": {"carbonyl O of CH₄N₂O": [2.473], "H₂O": [2.537, 2.564, 2.564, 2.566, 2.57, 2.595, 2.665]}, "ωB97M-V_chemical_potential_less_that_with_no_outer_waters_kJ_per_mol": -15.5}], "the_first_cluster's_B3LYP-D4_atoms_Å": "Ce 0.000 0.000 0.000; N 2.494 2.692 -1.239; C 2.741 2.222 0.009; N 3.762 2.755 0.703; O 2.053 1.286 0.497; H 2.912 3.567 -1.545; H 1.610 2.398 -1.669; H 4.340 3.500 0.324; H 3.978 2.386 1.624; O 0.121 1.292 -2.218; O 0.144 0.106 2.558; O -0.825 2.515 0.304; O -1.410 -1.407 -1.662; O 1.887 -1.200 -1.257; O -2.414 -0.011 0.781; O 0.274 -2.408 0.837; H 2.514 -0.624 -1.758; H -0.710 1.796 -2.365; H -3.216 -0.334 0.315; H -1.946 -2.114 -1.225; H -0.471 -0.495 3.039; H -0.501 -2.827 1.290; H -1.502 2.619 -0.409; H 1.511 -1.797 -1.945; H -2.070 -0.845 -2.133; H 0.541 -3.027 0.140; H -0.119 3.135 0.065; H -2.726 0.343 1.644; H 0.374 0.850 -3.065; H -0.121 1.006 2.850; O -3.458 0.162 -2.645; H -4.068 -0.240 -1.979; H -3.868 0.022 -3.512; O -3.024 -3.243 -0.403; H -2.699 -3.360 0.523; H -3.169 -4.133 -0.758; O -2.332 2.531 -1.973; H -2.869 1.741 -2.234; H -2.722 3.294 -2.424; O 1.111 -0.052 -4.377; H 0.869 0.085 -5.304; H 0.884 -0.992 -4.159; O -3.163 0.932 3.271; H -4.032 1.310 3.472; H -2.507 1.669 3.327; O -1.041 2.588 3.027; H -0.772 3.418 3.447; H -1.035 2.746 2.054; O -1.932 -3.376 2.093; H -2.007 -2.678 2.794; H -1.874 -4.224 2.560; O 0.509 -2.448 -3.286; H 0.380 -3.365 -3.621; H -0.303 -2.198 -2.785; O -4.617 -1.064 -0.544; H -4.238 -1.975 -0.496; H -5.503 -1.102 -0.155; O -1.840 -1.352 3.876; H -2.452 -0.579 3.806; H -1.752 -1.544 4.821; O 0.237 -5.015 -4.273; H -0.558 -5.143 -4.815; H 0.171 -5.696 -3.585; O 3.457 0.356 -2.924; H 2.722 0.307 -3.575; H 3.346 1.225 -2.495"}], "run_times": ["a search by a learned potential (OrbMol-v2, with a cheap continuum), with single points by B3LYP-D4 in C-PCM water in PySCF, 4 runs (3 to 36 atoms): 18 to 1,910 s each on 8 vCPUs (AMD EPYC).", "relaxation of the likeliest forms by B3LYP-D4 in C-PCM water, in PySCF, 7 runs (28 to 36 atoms): 475 to 4,921 s each on 16 vCPUs (AMD EPYC, Intel Xeon).", "a search by a learned potential (OrbMol-v2, with a cheap continuum), with single points and forces by B3LYP-D4 in C-PCM water in PySCF, 3 runs (31 to 36 atoms): 680 to 4,397 s each on 8 vCPUs (AMD EPYC).", "a search by a learned potential (OrbMol-v2, with a cheap continuum and a closed-shell stand-in for the centre), with single points by B3LYP-D4 in C-PCM water in PySCF, 2 runs (28 to 36 atoms): 506 to 4,524 s each on 8 vCPUs (AMD EPYC).", "a search by a learned potential (OrbMol-v2, with a cheap continuum and a closed-shell stand-in for the centre), with single points and forces by B3LYP-D4 in C-PCM water in PySCF, 2 runs (28 to 36 atoms): 740 to 4,146 s each on 8 vCPUs (AMD EPYC).", "relaxation of the likeliest forms by B3LYP-D4 in C-PCM water, in PySCF (19 atoms): 372 s on 8 vCPUs (AMD EPYC).", "relaxation of the likeliest forms by B3LYP-D4 in C-PCM water, in PySCF, 2 runs (3 to 8 atoms): 17 to 35 s each on 4 vCPUs (AMD EPYC).", "vibrations by B3LYP-D4 in C-PCM water, in PySCF, 2 runs (3 to 8 atoms): 5 to 46 s each on 4 vCPUs (AMD EPYC, Intel Xeon).", "def2-TZVPD single points in PySCF, in four functionals in SMD water, and in ωB97M-V also in C-PCM and a vacuum, 5 runs (3 to 25 atoms): 11 to 1,155 s each on 4 vCPUs (AMD EPYC, Intel Xeon).", "def2-TZVPD single points in PySCF, in four functionals in SMD water, and in ωB97M-V also in C-PCM and a vacuum, 7 runs (27 to 33 atoms): 748 to 1,815 s each on 8 vCPUs (AMD EPYC, Intel Xeon).", "vibrations by B3LYP-D4 in C-PCM water, in PySCF, 6 runs (27 to 33 atoms): 850 to 1,332 s each on 32 vCPUs (AMD EPYC, Intel Xeon).", "vibrations by B3LYP-D4 in C-PCM water, in PySCF, 2 runs (22 to 25 atoms): 736 to 1,107 s each on 16 vCPUs (AMD EPYC).", "a search of outer waters by a learned potential (OrbMol-v2, with a cheap continuum), 9 runs (44 to 69 atoms): 619 to 2,071 s each on 32 vCPUs (AMD EPYC, Intel Xeon).", "relaxation with outer waters by B3LYP-D4 in C-PCM water, in PySCF, 12 runs (61 to 69 atoms): 1,302 to 2,666 s each on 32 vCPUs (AMD EPYC, Intel Xeon).", "a search of outer waters by a learned potential (OrbMol-v2, with a cheap continuum), with a closed-shell stand-in for the centre, 6 runs (61 to 69 atoms): 1,470 to 2,475 s each on 32 vCPUs (AMD EPYC, Intel Xeon).", "def2-TZVPD single points in PySCF, in three functionals in SMD water, 6 runs (61 to 69 atoms): 1,306 to 2,319 s each on 32 vCPUs (AMD EPYC, Intel Xeon).", "vibrations with outer waters by B3LYP-D4 in C-PCM water, in PySCF, 20 runs (44 to 66 atoms): 1,134 to 4,074 s each on 32 vCPUs (AMD EPYC, Intel Xeon).", "relaxation with outer waters by B3LYP-D4 in C-PCM water, in PySCF, 3 runs (44 atoms): 217 to 657 s each on 16 vCPUs (AMD EPYC).", "def2-TZVPD single points in PySCF, in three functionals in SMD water, 3 runs (44 atoms): 898 to 1,211 s each on 8 vCPUs (AMD EPYC, Intel Xeon)."]}